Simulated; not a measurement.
{"material": "amorphous Ti₄₂Bi₃₃Nb₂₅ oxide", "family": "optical oxide films and glasses", "design": {"base": "Ti", "second": "Bi", "second_percent": 33, "third": "Nb", "third_percent": 25, "fourth": null, "fourth_percent": 0}, "nominal_atomic_percent": {"Bi": 11.15, "Nb": 8.45, "O": 66.22, "Ti": 14.19}, "method": "One cell of this glass, which learned potentials quenched from the melt and DFT then relaxed. One cell's values scatter about the glass's. Springs kept the hot anions from pairing. So fast a quench leaves more disorder than a real glass has, and the composition may really crystallise or unmix. VASP then calculated the cells in r²SCAN+rVV10 at one k-point, without spin. A cell counts as relaxed if no force is over 0.15 eV/Å. A learned potential proposes how the ions follow a strain or a field, and directions in which it slides are pinned. That can leave one cell's modulus a fifth too high. The moduli are Voigt's averages, an upper bound. Neighbours are counted within 1.32 times the cation's usual distance to its three nearest anions, and their means are over the cations. The mean bond length averages each kind of bond's median. The formation energy is from the elements' crystals and molecules, whose runs had their own cutoff and k-meshes, with no correction. The electrons' responses are plain r²SCAN's. ε∞ and the Born charges are from our DFT code, by perturbation theory on a 3×3×3 mesh, and the ions' part of κ from its r²SCAN+rVV10 forces at one k-point. For the charges and the ions' part, our DFT code first relaxed each cell's atoms and volume again, in r²SCAN+rVV10. ε∞, the other values and any relaxed structure shown are of the cells as VASP had relaxed them. The spectrum is VASP's, of independent electrons on a 2×2×2 mesh, with the empty bands raised by HSE06's shift. Tauc's line is fitted where α is 30,000 to 200,000 per cm, and no gap is given where it ends well below the cells' lowest transitions. The index is at 633 nm, from our DFT code's ε∞, with that spectrum's dispersion.", "check_against_measurements": {"summary": "Against measurements on dense films and bulk glasses of oxides and oxynitrides, this method's mean error, and its root-mean-square error in a change, were: density 1% low and 5% (45 cases); Young's modulus 18% low and 21% (29 cases); index 1% high and 3% (34 cases); dielectric constant κ 3% low and 37% (76 cases); Tauc gap 13% low and 23% (31 cases, and 1 with no value). Over amorphous materials of all sorts, they were 1% high and 2% for 50 bond lengths, and 1% high and 13% for 53 coordination numbers. No formation energy or thermal conductivity was compared. Those cases had ε∞, the Born charges and the forces from VASP, so the index and κ with our DFT code's haven't been compared with measurements.", "properties": {"density": {"bar": "met", "least_change_taken_as_resolved": "12%"}, "Young's modulus": {"bar": "missed, with an error in a change of 21% (23% among films), against a bar of 11% and 64% for predicting no change", "least_change_taken_as_resolved": "26%"}, "refractive index": {"bar": "missed, with an error in a change of 4.1% among films, against a bar of 3.5% and 19% for predicting no change", "least_change_taken_as_resolved": "7%"}, "dielectric constant κ": {"bar": "missed, with an error in a change of 37% (45% among films), against a bar of 15% and 90% for predicting no change", "least_change_taken_as_resolved": "57%"}, "Tauc gap": {"bar": "missed, with an error in a change of 23%, against a bar of 9% and 39% for predicting no change", "least_change_taken_as_resolved": "26%"}, "mean bond length": {"bar": "missed, with an error in a change of 2.7% among films, against a bar of 2% and 22% for predicting no change", "least_change_taken_as_resolved": "4%"}, "mean coordination number": {"bar": "missed, with an error in a change of 13% (15% among films), against a bar of 10% and 69% for predicting no change", "least_change_taken_as_resolved": "17%"}}}, "atoms_in_the_cell": {"Bi": 12, "Nb": 8, "O": 68, "Ti": 15}, "density_g_per_cm3": 5.887, "youngs_modulus_gpa": 69.727, "mean_coordination": 5.571, "mean_bond_length_angstrom": 2.072, "formation_energy_ev_per_atom": -2.627, "static_dielectric_constant": 33.338, "refractive_index": 2.362, "tauc_gap_ev": 3.89, "bulk_modulus_gpa": 62.144, "shear_modulus_gpa": 26.553, "electronic_dielectric_constant": 5.245, "hse06_gap_between_levels_at_gamma_ev": 3.851, "failures": [], "structure_from_the_learned_potential": {"cubic_cell_side_angstrom": 11.294, "positions_angstrom": {"Bi": [[10.149, 2.414, 10.54], [10.854, 8.946, 1.348], [0.581, 1.168, 6.934], [3.121, 8.689, 0.205], [1.716, 9.687, 4.199], [3.21, 7.163, 7.493], [9.795, 6.022, 3.582], [5.317, 11.115, 9.133], [9.385, 11.01, 4.604], [1.778, 4.795, 10.169], [4.099, 4.248, 2.776], [8.807, 9.175, 7.531]], "Nb": [[5.149, 3.34, 8.747], [9.639, 5.628, 11.223], [8.581, 10.692, 10.569], [3.385, 1.647, 0.24], [7.159, 1.532, 6.647], [1.115, 11.197, 10.138], [7.907, 5.607, 7.889], [5.217, 9.634, 6.045]], "O": [[6.219, 4.669, 1.435], [6.568, 8.179, 3.108], [7.879, 7.393, 8.228], [6.344, 10.856, 2.629], [1.333, 5.988, 7.118], [11.084, 4.383, 11.253], [2.603, 6.582, 0.712], [4.384, 9.073, 1.94], [5.612, 3.739, 4.269], [1.968, 7.745, 9.116], [11.163, 10.648, 2.778], [8.728, 3.751, 0.757], [0.922, 10.577, 8.446], [5.692, 10.409, 11.192], [8.557, 6.39, 1.289], [8.105, 1.149, 10.888], [4.906, 2.734, 6.892], [2.994, 11.011, 10.561], [0.012, 11.002, 5.515], [2.732, 7.59, 3.724], [0.1, 8.282, 4.354], [6.235, 4.864, 8.398], [8.197, 9.73, 0.792], [7.298, 5.948, 3.703], [6.178, 3.302, 10.408], [4.775, 6.307, 2.749], [5.637, 0.085, 6.64], [10.83, 7.978, 7.483], [8.616, 5.178, 9.785], [4.443, 9.096, 7.665], [1.309, 2.112, 3.493], [2.727, 3.364, 0.297], [8.944, 7.621, 5.15], [9.904, 1.487, 3.653], [5.185, 7.636, 5.315], [9.792, 9.325, 9.488], [0.068, 5.662, 5.085], [6.216, 7.673, 0.613], [7.459, 10.303, 9.028], [0.81, 9.287, 10.854], [10.797, 4.03, 2.986], [8.803, 0.622, 6.656], [8.608, 3.902, 4.02], [4.374, 1.368, 4.04], [1.925, 5.062, 2.951], [10.476, 0.067, 10.785], [2.531, 1.135, 6.249], [3.604, 4.316, 8.944], [7.037, 1.194, 4.725], [2.911, 3.725, 4.818], [4.202, 1.785, 9.803], [1.646, 8.839, 1.891], [6.571, 1.623, 8.474], [1.996, 8.33, 6.183], [7.074, 5.915, 6.122], [11.223, 6.757, 1.861], [1.806, 0.758, 1.168], [4.868, 1.854, 1.348], [4.162, 9.799, 4.53], [7.585, 3.354, 6.482], [0.335, 3.196, 5.837], [10.524, 1.998, 1.284], [0.472, 3.884, 8.592], [7.064, 9.251, 5.817], [10.74, 6.936, 10.317], [9.616, 5.13, 7.246], [7.428, 2.162, 2.263], [1.067, 1.743, 10.003]], "Ti": [[7.188, 7.475, 4.877], [4.517, 8.004, 3.559], [0.984, 3.81, 4.108], [6.22, 9.483, 1.321], [9.243, 2.848, 2.638], [0.086, 4.626, 7.023], [6.934, 3.179, 0.698], [1.75, 6.746, 2.28], [6.619, 6.496, 1.883], [0.411, 7.383, 5.939], [3.751, 2.252, 5.495], [0.151, 8.266, 9.262], [6.012, 1.18, 3.173], [7.099, 4.412, 4.917], [0.415, 1.081, 2.323]]}}, "structure_relaxed_by_dft": {"cubic_cell_side_angstrom": 11.257, "positions_angstrom": {"Bi": [[10.056, 2.388, 10.486], [10.744, 8.859, 1.378], [0.51, 1.093, 6.913], [3.06, 8.643, 0.189], [1.712, 9.61, 4.193], [3.198, 7.121, 7.498], [9.788, 5.983, 3.538], [5.318, 11.105, 9.056], [9.305, 10.933, 4.524], [1.74, 4.848, 10.159], [4.106, 4.254, 2.731], [8.8, 9.219, 7.491]], "Nb": [[5.094, 3.373, 8.702], [9.674, 5.644, 11.193], [8.401, 10.653, 10.576], [3.334, 1.657, 0.206], [7.15, 1.525, 6.618], [1.068, 11.16, 10.173], [7.888, 5.649, 7.916], [5.19, 9.605, 6.02]], "O": [[6.198, 4.619, 1.432], [6.622, 8.185, 3.065], [7.82, 7.435, 8.215], [6.335, 10.811, 2.631], [1.319, 5.96, 7.095], [11.049, 4.354, 11.24], [2.612, 6.506, 0.748], [4.454, 9.076, 1.855], [5.568, 3.794, 4.277], [1.957, 7.73, 9.129], [11.07, 10.584, 2.776], [8.682, 3.718, 0.745], [0.816, 10.388, 8.519], [6.16, 10.42, 11.075], [8.564, 6.348, 1.321], [8.046, 1.197, 10.891], [4.842, 2.736, 6.865], [2.997, 10.953, 10.561], [11.218, 10.849, 5.498], [2.801, 7.566, 3.705], [0.179, 8.072, 4.233], [6.206, 4.888, 8.345], [8.322, 9.674, 0.926], [7.308, 5.963, 3.693], [6.119, 3.312, 10.362], [4.819, 6.314, 2.703], [5.598, 0.094, 6.665], [10.818, 7.987, 7.467], [8.617, 5.174, 9.752], [4.418, 9.066, 7.639], [1.291, 2.076, 3.492], [2.694, 3.381, 0.297], [8.969, 7.674, 5.162], [9.869, 1.484, 3.647], [5.212, 7.653, 5.266], [9.672, 9.287, 9.539], [0.098, 5.551, 5.076], [6.272, 7.638, 0.588], [7.45, 10.363, 8.876], [0.774, 9.258, 10.896], [10.758, 4.007, 2.952], [8.795, 0.609, 6.607], [8.573, 3.897, 3.998], [4.33, 1.401, 4.005], [1.929, 5.043, 2.988], [10.367, 0.101, 10.716], [2.491, 1.056, 6.254], [3.565, 4.376, 8.909], [6.978, 1.176, 4.723], [2.836, 3.689, 4.873], [4.12, 1.818, 9.726], [1.639, 8.774, 1.907], [6.527, 1.662, 8.441], [1.972, 8.291, 6.149], [7.1, 5.945, 6.098], [11.189, 6.625, 1.77], [1.729, 0.762, 1.113], [4.835, 1.825, 1.313], [4.154, 9.803, 4.49], [7.555, 3.347, 6.459], [0.271, 3.096, 5.84], [10.467, 1.991, 1.282], [0.454, 3.882, 8.575], [7.065, 9.275, 5.807], [10.718, 6.946, 10.284], [9.582, 5.167, 7.203], [7.384, 2.154, 2.28], [1.077, 1.718, 9.922]], "Ti": [[7.216, 7.496, 4.873], [4.544, 8.034, 3.493], [0.973, 3.787, 4.127], [6.346, 9.413, 1.333], [9.205, 2.834, 2.614], [0.056, 4.569, 6.995], [6.909, 3.116, 0.667], [1.732, 6.723, 2.294], [6.631, 6.437, 1.869], [0.407, 7.304, 5.929], [3.681, 2.214, 5.495], [0.151, 8.36, 9.212], [5.967, 1.167, 3.154], [7.084, 4.429, 4.916], [0.379, 1.062, 2.327]]}}, "run_times": ["r²SCAN response to a field in our DFT code, 8 runs (101 to 103 atoms): 33 to 51 s each on one H100.", "r²SCAN+rVV10 relaxation in our DFT code, 4 runs (101 to 103 atoms): 62 to 433 s each on 8 vCPUs (AMD EPYC, Intel Xeon).", "r²SCAN+rVV10 force constants in our DFT code, along moves proposed by the learned potential PET-MAD-S 1.6, 4 runs (101 to 103 atoms): 146 to 208 s each on 8 vCPUs (AMD EPYC)."]}